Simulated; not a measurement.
{"formula": "CrMo2Se2S4", "space_group": "R3m", "property": "effective masses", "method": {"name": "r²SCAN+rVV10 without spin–orbit coupling or phonons, as the bare bands' conductivity masses, averaged over each edge's carriers at 300 K", "program": "The DFT code and BoltzTraP2 26.3.1", "known_error": "We have no test on magnets, whose masses depend strongly on the functional."}, "notes": ["A carrier's mass is the harmonic mean over directions.", "The distance to the next band is the least at one k-point, among the states within 0.1 eV of the edge.", "The masses are averaged over magnetic domains.", "The moments are held in their order, which a real crystal may have lost at 300 K. Another order, even of nearly the same energy, can halve or double a heavy mass.", "Values are capped at 50 mₑ. A heavier mass is only rough, and the interpolation's noise can make it far too light.", "The magnetic cell is 4 times as large as the crystal's primitive cell. That folds the bands, so the next band can be the same one, brought from another wavevector.", "The remaining notes are on the crystal's structure and ground state.", "r²SCAN+rVV10 can choose the wrong magnetic order, or give one to a crystal that really has none."], "caution": "Some of these results are doubtful; see the notes after them.", "structure": {"cell": {"a": 3.203, "c": 56.737}, "sites": [["Cr", "3a", 0, 0, 0], ["Mo", "3a", 0, 0, 0.2213], ["Mo", "3a", 0, 0, 0.4454], ["Se", "3a", 0, 0, 0.3052], ["Se", "3a", 0, 0, 0.3615], ["S", "3a", 0, 0, 0.0849], ["S", "3a", 0, 0, 0.1394], ["S", "3a", 0, 0, 0.5274], ["S", "3a", 0, 0, 0.5819]], "relaxed_in": "r²SCAN+rVV10", "starting_structure": "a calculated one from the Alexandria database"}, "values": {"electron_mass_mₑ": 1.6, "electron_masses_by_direction_mₑ": {"in the ab plane": 1.1, "along c": "over 50"}, "electron_density_of_states_mass_mₑ": 3.7, "effective_density_of_conduction_states_at_300_K_per_cm3": 1.8e+20, "distance_to_the_next_conduction_band_of_its_spin_eV": 0.0, "hole_mass_mₑ": 0.95, "hole_masses_by_direction_mₑ": {"in the ab plane": 0.81, "along c": 1.4}, "hole_density_of_states_mass_mₑ": 0.88, "effective_density_of_valence_states_at_300_K_per_cm3": 2.1e+19, "distance_to_the_next_valence_band_of_its_spin_eV": 0.18}, "ground_state": {"method": "r²SCAN+rVV10", "program": "dft", "energy_above_hull_meV_per_atom": 62, "magnetic_order": "antiferromagnetic"}, "notes_on_the_results": {"notes": ["Electrons: 1.09 mₑ in the ab plane and 180 along c, with a harmonic mean of 1.63. Their density-of-states mass, with all bands and valleys, is 3.69 mₑ. At the edge's own wavevector, the next band of its spin lies 0.21 eV higher. Among the states within 0.1 eV of the edge, that vertical distance falls to zero.", "The real crystal may be a metal, without these band edges.", "A check of the slopes at some points suggests that the interpolation makes the electrons about 7% too light.", "The remaining notes are on the crystal's structure and ground state.", "The crystal's relaxation began in space group P3m1 with 9 atoms in the primitive cell, and didn't keep that symmetry.", "Calculated moments can open a gap as narrow as this crystal's in one that is really a metal, as r²SCAN's do in TaSe₂, though a real gap may also be wider."]}, "run_times": {"this_property": ["r²SCAN+rVV10 single point with band energies, 9 runs (36 atoms, 60 k-points, spin-polarised): from 52 s (bands at 1 k-point) to 6.2 min (bands at 160 k-points) on 16 vCPUs (AMD EPYC), summing to 39 min.", "BoltzTraP2, band interpolation and Boltzmann transport (36 atoms, 10 bands, 698 irreducible k-points): 21 s on 4 vCPUs (AMD EPYC).", "Together these used 10 vCPU-hours."]}}